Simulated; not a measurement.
{"formula": "La2SiO5", "space_group": "C2/c", "property": "point defect", "of": {"defect": "Zr on La's site", "site": ["La", "8f", 0.1915, 0.3327, 0.2575]}, "method": {"name": "r²SCAN supercell at one k-point, searched from several starting structures in PBEsol, corrected for its size, and set against HSE06's band edges", "program": "VASP 6.6.1, with our DFT code for the band edges and the permittivity, and pydefect 0.10.1 for the correction"}, "notes": ["Charges from +1 to −1 were calculated, in a supercell of 96 atoms whose images lie 11.4 Å apart. There, at one mean-value k-point, away from Γ, VASP relaxed twelve defect structures with PBEsol, and then, with r²SCAN, the best at each charge that the defect held. A relaxation stops, often at its first step in the second functional, once it is predicted to gain under 4 meV more in the first or 8 meV in the second, and that gain is counted. One that runs out of steps may have up to 50 meV left. The size correction (after Kumagai and Oba) uses a static permittivity of 11.6 to 15.0 by axis. Of three sites it is on the one that is lowest at a charge of +1, by 0.21 and 0.25 eV in PBEsol. Its other charges were started only there, and on another site its levels may differ.", "Only the nearest neighbours are listed, so longer bonds may be left out.", "The remaining notes are on the crystal's structure and ground state.", "The gap in r²SCAN is typically 20 to 30% too narrow, by our tests."], "caution": "Some of these results are doubtful; see the notes after them.", "values": {"stable_charges": null, "transition_levels": null, "formation_energy_with_fermi_level_at_valence_band_top_eV": null, "formation_energy_with_fermi_level_in_mid_gap_eV": null}, "structure": {"cell": {"a": 11.433, "b": 11.853, "c": 11.655, "beta": 98.8}, "sites": [["La", "8f", 0.0253, 0.1383, 0.4294], ["La", "8f", 0.1411, 0.3571, 0.9302], ["La", "8f", 0.1915, 0.3327, 0.2575], ["Si", "4e", 0, 0.8725, 0.25], ["Si", "8f", 0.1683, 0.4023, 0.5595], ["O", "4e", 0, 0.248, 0.25], ["O", "8f", 0.0217, 0.0514, 0.637], ["O", "8f", 0.0595, 0.3123, 0.5389], ["O", "8f", 0.1155, 0.2077, 0.7898], ["O", "8f", 0.1293, 0.4818, 0.1197], ["O", "8f", 0.1659, 0.22, 0.0767], ["O", "8f", 0.2047, 0.4439, 0.4344], ["O", "8f", 0.2159, 0.1567, 0.3661]], "relaxed_in": "r²SCAN", "starting_structure": "a calculated one from the Materials Project"}, "ground_state": {"method": "r²SCAN", "program": "our DFT code", "energy_above_hull_meV_per_atom": 76, "magnetic_order": "none"}, "notes_on_the_results": {"notes": ["The band edges are HSE06's, by our DFT code, 5.6 eV apart. Aligned by the mean electrostatic potential, HSE06's valence-band top lies 0.71 eV below r²SCAN's, and its conduction-band bottom 0.34 eV above r²SCAN's, whose gap is 4.51 eV with the supercell's settings. Unless it is said below, a deep level stays put while those edges move, so its depth changes by that edge's shift.", "The defect's levels aren't settled, since at a charge of 0 a run didn't finish or didn't settle.", "The study goes on without counting those runs of the defect, so none of the numbers below is settled. As the Fermi level rises through the gap, the defect's charge goes from +1 to 0. (+1/0) lies 4.63 eV above the valence-band top and 0.93 eV below the conduction-band bottom: its electron traps itself on a single Zr (one with 6 O neighbours). That comes from the closed shell's own orbital, counted from the band edge, which avoids the self-interaction that spreads such a carrier. This level moves with that edge, so HSE06's shift is no part of its depth. A missing state could only deepen the donor level.", "At a charge of +1, it has 6 O at 2.05 to 2.18 Å, where La had 6 O at 2.40 to 2.47 Å. At a charge of 0 the defect has the trapped electron. 81% of its orbital is on one Zr. The Zr's 6 bonds to O, of 2.05 to 2.18 Å, lengthen by between 0.02 and 0.17 Å.", "Formation energy, not settled: −0.40 eV with the Fermi level in mid-gap (−3.18 eV at the valence-band top and 1.45 eV at the conduction-band bottom), under the conditions of growth that favour the defect most, with chemical potentials, counted from the elements at 0 K, of −1.83 eV for Zr and −2.07 eV for La, in equilibrium with solid La₄SiO₈ (structure by analogy), solid La₂Si₂O₇ from the Materials Project, solid ZrSi from the Materials Project and solid La₂Zr₂O₇ from the Materials Project. Where the energy is below zero, the defect would form until it had moved the Fermi level. These energies put the crystal 42 meV per atom above its competing phases of other formulas, so it is taken as level with them, which narrows the chemical potentials' range or fixes them.", "At a charge of 0 the defect can capture a hole from the valence-band top, which frees 4.63 eV. Its luminescence isn't settled, since its levels aren't, so these numbers are only for information. The atoms then move, by 2.7 amu^½ Å in mass-weighted distance, and give 1.20 eV to phonons, so the emission peaks at 3.44 eV. Of that relaxation, 0.38 eV is the correction for the cell's size, mostly for the ions' polarisation beyond it. The motion and its forces are only those within the cell. By the forces that set off that motion, the phonons' mean energy is 72 meV, and so the Huang–Rhys factor is 17. That makes the band 0.69 eV wide at half its height in the cold, and 0.74 eV at 300 K. The two states' parabolas cross 2.5 eV up, which is the classical barrier to capture without light. Any error in HSE06's gap passes into these energies.", "At a charge of 0 at least one starting structure didn't settle, or rearranged the whole cell, and is left out. Where Zr has a partly filled d or f shell, its levels are less sure, since r²SCAN misplaces such a shell. Much of the conduction-band bottom lies on La, whose 4f levels r²SCAN misplaces, so the defect's levels are less sure than usual. At a charge of −1 the extra electrons spread widely from each of the search's usual starting structures that settled in PBEsol, whose conduction band lies too low. A DX centre isn't ruled out.", "The remaining notes are on the crystal's structure and ground state.", "The crystal lies 76 meV per atom above another structure of this formula, one from the Materials Project in space group P2_1/c."], "on_the_method": {"known_error": "Twenty donors' levels were 0.15 eV from measured ones on average, but the seven deeper than 0.1 eV were 0.4 off and the worst 1.4; formation energies were 0.5 eV off for Schottky and Frenkel pairs, nearly all in halides, and a like calculation of neutral oxygen vacancies was 0.8 eV off."}}, "run_times": {"this_property": ["Our DFT code, r²SCAN single point (48 atoms, 16 k-points): 11 s on 16 vCPUs (AMD EPYC).", "Our DFT code, HSE06 single point (48 atoms, 8 k-points): 3.7 min on 32 vCPUs (AMD EPYC).", "Our DFT code, r²SCAN single point with band energies (48 atoms, 30 k-points, bands at 4 k-points): 18 s on 16 vCPUs (AMD EPYC).", "Our DFT code, r²SCAN DFPT Γ-point phonons, permittivity and Born charges with their ground state (48 atoms, 16 k-points, further k-points of its own for the field's response): 2.8 min on 16 vCPUs (AMD EPYC).", "pydefect, finite-size charge corrections, 19 runs: 2 to 3 s each on 4 vCPUs (AMD EPYC), summing to 48 s.", "Its runs, timed or not, include those on the perfect crystal, and any on an element, but not those behind its hull of competing phases."]}}